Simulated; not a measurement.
{"formula": "NaHoPd6O8", "space_group": "Pm-3", "property": "orbital make-up of the electronic states", "method": {"name": "r²SCAN, with Löwdin's projections of the states", "program": "our DFT code", "known_error": "In our tests on 61 crystals, our DFT code and VASP agreed within 0.05 eV on a centre and 1 point on a share nine times in ten, but another choice of orbitals often changes a share by 10 to 60% of itself, and typically moves a centre by 0.1 eV, or by 0.3 for an early metal's d and 0.7 for a metal's p."}, "notes": ["Our DFT code projects the states on free atoms' orbitals, made orthogonal by Löwdin's method, and our own script averages over energy, so counts and shares are approximate.", "A shell's centre is the mean energy of the middle 80% of its filled states, over all its element's atoms, and its marks are the means around their 10% and 90% points. Its count includes its share of the bonds, so a formally empty shell has one too.", "What a shell has below the lowest energy that is counted, as in the 2s bands of N, O and F, is left out, so its count can be short.", "Energies are from the Fermi level, and states are counted down to −12 eV. A shell may have gaps between its marks, so its centre is a mean and needn't be a level. Weight in a distant band can pull a mark far out, and the centre too.", "Densities of states are of both spins, and are converged to about 5%, except beside narrow peaks and in dips. Those at the Fermi level are averaged over about 0.1 eV, so beside a steep edge they take in its tail.", "The rest of the states lies in shells that aren't named, such as most elements' outer s, or in no orbital, as between the atoms. Most metals' empty p shells aren't projected on, so their neighbours' counts and shares take in part of that weight.", "The d shell of Ho is wide enough to take in part of the neighbours' states, so its weight in the filled states and at the Fermi level can be too high.", "The remaining notes are on the crystal's structure and ground state.", "Ho is calculated as trivalent, with its 4f electrons held in the core, so their moment and levels are left out. Its PAW file is pslibrary's, regenerated with an added f projector that was set by agreement with VASP."], "caution": "The crystal's structure or ground state is in some doubt; see the notes after the results.", "values": {"filled_shells": {"Ho 5d": {"electrons_per_atom": 1.3, "centre_eV": -4.96, "lower_mark_eV": -7.3, "upper_mark_eV": -1.8}, "Pd 4d": {"electrons_per_atom": 8.6, "centre_eV": -3.11, "lower_mark_eV": -6.6, "upper_mark_eV": -1.2}, "O 2p": {"electrons_per_atom": 4.9, "centre_eV": -4.98, "lower_mark_eV": -7.2, "upper_mark_eV": -1.6}}, "states_at_the_fermi_level_per_eV_per_atom": 0.14, "mean_states_per_eV_per_atom_in_ranges_from_the_fermi_level": {"−1.5 to 0 eV": 0.53, "−0.3 to 0 eV": 0.2, "0 to 0.3 eV": 0.1, "0 to 1.5 eV": 0.25}, "shares_at_the_fermi_level_percent": {"Pd 4d": 74, "O 2p": 19, "the rest": 7}, "states_at_the_fermi_level_per_eV_per_atom_of_its_element": {"Ho 5d": 0.004, "Pd 4d": 0.28, "O 2p": 0.053}}, "structure": {"cell": {"a": 5.748}, "sites": [["Na", "1a", 0, 0, 0], ["Ho", "1b", 0.5, 0.5, 0.5], ["Pd", "6f", 0.2495, 0, 0.5], ["O", "8i", 0.2597, 0.2597, 0.2597]], "relaxed_in": "r²SCAN", "starting_structure": "a calculated one from the Materials Project"}, "ground_state": {"method": "r²SCAN", "program": "our DFT code", "energy_above_hull_meV_per_atom": 0, "magnetic_order_without_4f_moments": "none"}, "notes_on_the_results": {"notes": ["Within 1.5 eV of the Fermi level the density of states, per eV and atom and averaged over about 0.1 eV, is highest (1.46) at the lower end of that range. Within 1.5 eV of the Fermi level it is lowest (0.083) at +0.20 eV.", "The remaining notes are on the crystal's structure and ground state.", "The ground state's bands, in r²SCAN, touch or overlap only slightly, and that functional can close a real gap."]}, "run_times": {"this_property": ["Our DFT code, r²SCAN single point with density of states (16 atoms, 6×6×6 k-mesh, 12×12×12 k-mesh for the density of states): 21 s on 16 vCPUs (Intel Xeon)."]}}